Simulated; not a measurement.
{"formula": "Ti4VAu3", "space_group": "P4/mmm", "property": "orbital make-up of the electronic states", "method": {"name": "r²SCAN, with Löwdin's projections of the states", "program": "our DFT code", "known_error": "In our tests on 61 crystals, our DFT code and VASP agreed within 0.05 eV on a centre and 1 point on a share nine times in ten, but another choice of orbitals often changes a share by 10 to 60% of itself, and typically moves a centre by 0.1 eV, or by 0.3 for an early metal's d and 0.7 for a metal's p."}, "notes": ["Our DFT code projects the states on free atoms' orbitals, made orthogonal by Löwdin's method, and our own script averages over energy, so counts and shares are approximate.", "A shell's centre is the mean energy of the middle 80% of its filled states, over all its element's atoms, and its marks are the means around their 10% and 90% points. Its count includes its share of the bonds, so a formally empty shell has one too.", "Energies are from the Fermi level, and states are counted down to −12 eV, or −17 for Ti 3d and V 3d. A shell may have gaps between its marks, so its centre is a mean and needn't be a level. Weight in a distant band can pull a mark far out, and the centre too.", "Densities of states are of both spins, and are converged to about 5%, except beside narrow peaks and in dips. Those at the Fermi level are averaged over about 0.1 eV, so beside a steep edge they take in its tail.", "The rest of the states lies in shells that aren't named, such as most elements' outer s, or in no orbital, as between the atoms. Most metals' empty p shells aren't projected on, so their neighbours' counts and shares take in part of that weight.", "These states are calculated without spin–orbit coupling, which would split Au 5d.", "The remaining notes are on the crystal's structure and ground state.", "r²SCAN can give a metal moments that are too large, or that the real one lacks, and can choose the wrong order."], "caution": "The crystal's structure or ground state is in some doubt; see the notes after the results.", "values": {"filled_shells": {"Ti 3d": {"electrons_per_atom": 2.9, "centre_eV": -1.54, "lower_mark_eV": -5.2, "upper_mark_eV": -0.2}, "V 3d": {"electrons_per_atom": 4.0, "centre_eV": -1.23, "lower_mark_eV": -2.5, "upper_mark_eV": -0.3}, "Au 5d": {"electrons_per_atom": 9.6, "centre_eV": -5.23, "lower_mark_eV": -6.2, "upper_mark_eV": -3.7}}, "states_at_the_fermi_level_per_eV_per_atom": 0.93, "mean_states_per_eV_per_atom_in_ranges_from_the_fermi_level": {"−1.5 to 0 eV": 1.02, "−0.3 to 0 eV": 0.98, "0 to 0.3 eV": 0.67, "0 to 1.5 eV": 1.0}, "shares_at_the_fermi_level_percent": {"Ti 3d": 62, "V 3d": 16, "Au 5d": 5, "the rest": 17}, "states_at_the_fermi_level_per_eV_per_atom_of_its_element": {"Ti 3d": 1.15, "V 3d": 1.16, "Au 5d": 0.13}}, "structure": {"cell": {"a": 3.039, "c": 14.34}, "sites": [["Ti", "2g", 0, 0, 0.1091], ["Ti", "2g", 0, 0, 0.369], ["V", "1c", 0.5, 0.5, 0], ["Au", "1d", 0.5, 0.5, 0.5], ["Au", "2h", 0.5, 0.5, 0.2339]], "relaxed_in": "r²SCAN", "starting_structure": "a calculated one from the Alexandria database"}, "ground_state": {"method": "r²SCAN", "program": "our DFT code", "energy_above_hull_meV_per_atom": 59, "magnetic_order": "ferrimagnetic", "kind_of_order_is_decided_in_this_method": false}, "notes_on_the_results": {"notes": ["Within 1.5 eV of the Fermi level the density of states, per eV and atom and averaged over about 0.1 eV, is highest (1.54) at +1.05 eV. Within 1.5 eV of the Fermi level it is lowest (0.59) at +0.25 eV.", "The remaining notes are on the crystal's structure and ground state.", "The magnetic order is undecided, since the lowest states are too close to rank with confidence."]}, "run_times": {"this_property": ["Our DFT code, r²SCAN single point with density of states (8 atoms, 432 k-points, 2,420-point k-mesh for the density of states, spin-polarised): 85 s on 16 vCPUs (AMD EPYC)."]}}